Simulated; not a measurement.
{"formula": "RbLiCoBr4", "space_group": "P2_1/m", "property": "band gap", "method": {"name": "HSE06, without phonons or spin–orbit coupling", "program": "dft", "known_error": "In our tests on 44 magnetic insulators of 3d metals, HSE06 missed the measured gap, mostly an edge of absorption, by 0.7 eV on average, and was usually too wide."}, "notes": ["Excitations within a partly filled d shell can absorb light far below this gap.", "Coordinates of k are in the reciprocal axes of the conventional cell.", "The remaining notes are on the crystal's structure and ground state.", "r²SCAN+U+rVV10 can choose the wrong magnetic order, or give one to a crystal that really has none."], "structure": {"cell": {"a": 6.394, "b": 7.477, "c": 9.069, "beta": 105.78}, "sites": [["Rb", "2e", 0.2358, 0.25, 0.078], ["Li", "2e", 0.2996, 0.25, 0.6498], ["Co", "2e", 0.8122, 0.25, 0.6753], ["Br", "2e", 0.5082, 0.25, 0.4522], ["Br", "2e", 0.643, 0.25, 0.8879], ["Br", "4f", 0.0647, 0.0027, 0.7204]], "relaxed_in": "r²SCAN+U+rVV10 (U = 2.3 eV on Co)", "starting_structure": "a calculated one from the Alexandria database"}, "values": {"band_gap_eV": 3.86, "gap_type": "indirect", "valence_top_at": "zone-boundary point k = (0, 0, 0.5)", "conduction_bottom_at": "zone-boundary point k = (0.5, 0, −0.5)", "least_direct_gap_eV": 3.91, "least_direct_gap_at": "zone-boundary point k = (0, 0, 0.5)", "sizes_of_the_largest_moments_within_atomic_spheres_μB": {"Co": 2.6}}, "ground_state": {"method": "r²SCAN+U+rVV10", "program": "dft", "energy_above_hull_meV_per_atom": 40, "band_gap_eV": 2.86, "magnetic_order": "antiferromagnetic"}, "run_times": {"this_property": ["HSE06 single point with band energies (14 atoms, 24 k-points, bands at 4 k-points, spin-polarised): 53 s on 16 vCPUs (Intel Xeon)."]}}